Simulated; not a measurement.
{"formula": "BaAgF4", "space_group": "I4/mcm", "property": "lattice thermal conductivity", "of": {"temperature_K": 300}, "method": {"name": "the phonons' Boltzmann equation with three-phonon, four-phonon and isotope scattering but none by spins, and wave-like tunnelling between branches, on forces from r²SCAN", "program": "The DFT code, phono3py 4.13 and FourPhonon 1.3, with our own scripts for the force constants", "known_error": "In our tests near 300 K, some in PBEsol, crystals that were too anharmonic for this method or had imaginary modes came out at 0.3 to 4 times the measured value."}, "notes": ["The crystal is taken as perfectly ordered, and any mixing of its elements on one kind of site, as in a solid solution, would usually lower the conductivity, and greatly if their masses differ widely.", "The forces are those of the antiferromagnetic state that was calculated, at 0 K. Heat that the spins carry is left out, and so is their scattering of phonons. That scattering would lower the lattice's part, above all where the spins are disordered. In our test at 300 K, MnF₂, MnO and MnTe, and NiO and Fe₂O₃ with a U, came out at 0.7 to 1.4 times their measured conductivities, but Cr₂O₃ at 3.4 times.", "Wavevectors q are in the reciprocal axes of the conventional cell.", "The remaining notes are on the crystal's structure and ground state.", "r²SCAN can choose the wrong magnetic order, or give one to a crystal that really has none."], "caution": "Some of these results are doubtful; see the notes after them.", "structure": {"cell": {"a": 6.078, "c": 11.474}, "sites": [["Ag", "4d", 0, 0.5, 0], ["Ba", "4a", 0, 0, 0.25], ["F", "16l", 0.1766, 0.6766, 0.125]], "relaxed_in": "r²SCAN", "starting_structure": "a calculated one, made by putting other elements into a structure from the Materials Project or the Crystallography Open Database and relaxing it with the learned potential PET-OMat"}, "values": {"conductivity_W_per_m_K": null}, "ground_state": {"method": "r²SCAN", "program": "dft", "energy_above_hull_meV_per_atom": 0, "magnetic_order": "antiferromagnetic"}, "notes_on_the_results": {"notes": ["The conductivity isn't settled, since at 300 K the calculated widths of its phonons are on average 8.8% of their frequencies, and we trust this perturbation theory only up to 8%. Without four-phonon scattering, whose calculated rates are unsure once they are so high, the mean width would be 4.7%. The fitted force constants give no imaginary phonon.", "The solution itself came to 1.37 W/(m K), as a mean over directions. That and the figures below may be far off, and count as no values. In our tests, crystals that were too anharmonic mostly came out at 0.4 to 0.9 times their measured conductivities, but CuI at 4 times. The force constants were fitted to the forces in 40 randomly displaced supercells, with Born charges found by perturbation theory with PBEsol+U, on the crystal as relaxed in that, with a U of 5 eV on Ag.", "By direction, the solution came to 1.32 W/(m K) in the plane of a and b, and 1.48 along c.", "The heat capacity is 2.13 MJ/(m³ K). In displacements as large as classical thermal motion's, the cubic forces are 26% of the harmonic ones. The strongest bonds set that figure, which says little of a loosely held atom. Over all the modes, most of which carry little heat, the phonons' widths are on average 8.8% of their frequencies, and would be 4.7% without four-phonon scattering. Four-phonon collisions make 28% of the scattering of those that carry the heat.", "Half of the heat is carried by phonons below 31 cm⁻¹, and nine tenths below 149, in a spectrum that reaches 474 and whose widest gap runs from 361 to 393. Half is carried by free paths of over 21 nm, in modes that hold 0.63% of the heat capacity. Half is carried by phonons that are faster than 1.8 km/s, and half by those that live longer than 11 ps. These medians follow whichever modes still carry the heat, so more scattering can raise them.", "By frequency, in steps of 25 cm⁻¹ from zero, the shares of the heat are 36, 32, 8, 9, 4, 1, 2, 2, 1 and 1%, with 4% above 250. By branch, counted from the lowest at each wavevector, the first 6 carry 26, 31, 11, 0, 1 and 3%, and the other 30 together 26%.", "These are the 8 modes with the largest shares of the heat on this mesh of 810 wavevectors, each with its number of equivalent wavevectors, its frequency, speed and lifetime, and their joint share: branch 2 at q = (1/9, 0, 0), ×4, 13 cm⁻¹, 2.1 km/s, 62 ps, 4.4%; branch 2 at q = (1/9, 0, 1/5), ×8, 17 cm⁻¹, 2.1 km/s, 33 ps, 4.1%; branch 1 at q = (1/9, 0, 1/5), ×8, 15 cm⁻¹, 1.8 km/s, 46 ps, 4.0%; branch 1 at q = (1/9, 0, 0), ×4, 12 cm⁻¹, 1.9 km/s, 63 ps, 3.7%; branch 3 at q = (1/9, 0, 0), ×4, 22 cm⁻¹, 3.6 km/s, 17 ps, 3.5%; branch 2 at q = (1/9, 1/9, 1/5), ×8, 20 cm⁻¹, 1.8 km/s, 37 ps, 2.9%; branch 2 at q = (1/9, 1/9, 0), ×4, 17 cm⁻¹, 2.0 km/s, 38 ps, 2.1%; branch 1 at q = (2/9, 1/9, 1/5), ×16, 26 cm⁻¹, 1.8 km/s, 15 ps, 2.1%. The modes nearest Γ also stand for the longer waves that the mesh misses, so their shares, and those of the lowest frequencies, depend on the mesh. The four-phonon rates are sampled at random, so the lifetime and share of a mode that is scattered mostly that way can be far off.", "It would be 55% higher without four-phonon scattering, the same with one isotope of each element, and the same by relaxation times. Tunnelling between modes gives 20% of it, or 0.27 W/(m K), which is left out of the shares of the heat above. Our own correction for the longest sound waves, which phono3py's mesh samples poorly, gives 11% of the conductivity. In grains of 100 nm, whose walls scatter every phonon, it is 1.11 W/(m K), or 81% as much. That includes 0.27 W/(m K) of tunnelling, which was calculated again with the walls' scattering added to the modes' widths. Of the heat in those grains, tunnelling aside, half is carried below 38 cm⁻¹ and nine tenths below 180, and the lowest three branches carry 60%. With tunnelling, the conductivity within such a grain is 1.05 W/(m K) along a, 1.05 along b and 1.22 along c. Tunnelling isn't calculated again for the mean values without four-phonon scattering and with one isotope of each element, but is held at 0.27 W/(m K).", "By the fitted force constants, the lowest optical mode at Γ is 46 cm⁻¹, with 91% of its kinetic energy on F; and the lowest mode of the waves that double the cell, at q = (1/2, 1/2, 0), is 30 cm⁻¹, with 70% of its kinetic energy on F and 30% on Ba. Under 40 cm⁻¹ the fit can be off by tens of cm⁻¹, and can hide a weak instability. A mode can be low because its atoms are heavy, so these shares needn't show which atom is held most loosely.", "At 300 K its phonons are strongly damped. Heat then also shifts their frequencies, which is left out, and can change the value by a third or more.", "A separate calculation of its harmonic spectrum, by frozen waves, found no imaginary mode at its own wavevectors.", "The remaining notes are on the crystal's structure and ground state.", "Without a U, the gap in r²SCAN of a compound with moments on an open d shell can be several times too narrow."]}, "run_times": {"this_property": ["Drawing of randomly displaced supercells: 2 s on 4 vCPUs (AMD EPYC).", "r²SCAN single point, 44 runs (spin-polarised): from 23 s (72 atoms, 2×2×2 k-mesh) to 1.7 min (120 atoms, 2×2×2 k-mesh) on 16 vCPUs (AMD EPYC), summing to 35 min.", "PBEsol+U single point, 5 runs (24 atoms, spin-polarised): from 16 s (18 k-points, light settings) to 38 s (100 k-points) on 4 vCPUs (AMD EPYC), summing to 2.0 min.", "PBEsol+U search for the lowest filling of the orbitals, 2 runs (24 atoms, 8 k-points, spin-polarised, light settings): 14 to 21 s each on 4 vCPUs (AMD EPYC).", "PBEsol+U relaxation (24 atoms, 32 k-points, spin-polarised, 5 steps): 15 s on 16 vCPUs (AMD EPYC).", "PBEsol+U single point with band energies, 2 runs (24 atoms, 100 k-points, spin-polarised): 17 s (bands at 25 k-points) and 19 s (bands at 28 k-points) on 16 vCPUs (AMD EPYC).", "PBEsol+U DFPT permittivity and Born charges with their ground state (24 atoms, 75 k-points, further k-points of its own for the field's response, spin-polarised): 44 s on 16 vCPUs (AMD EPYC).", "phono3py and FourPhonon, phonon Boltzmann transport with three-phonon scattering and randomly sampled four-phonon processes, after a fit of force constants to given forces (12 atoms, 810 three-phonon q-points): 3.4 min on 16 vCPUs (Intel Xeon).", "Together these used 11 vCPU-hours."]}}